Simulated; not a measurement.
{"formula": "Nb2PdSe2S4", "space_group": "C2/m", "property": "Seebeck coefficient against doping and temperature", "of": {"carriers": "electrons"}, "method": {"name": "Boltzmann equation at a constant relaxation time, on r²SCAN's bands with spin–orbit coupling and without rVV10", "program": "The DFT code and BoltzTraP2 26.3.1", "known_error": "In our tests on six undoped semimetals at 300 K, it had the wrong sign in four, and missed the measured coefficients by 9 to 177 μV/K. In later tests with the DFT code on ScAs and WSi₂, whose bands overlap by over 1 eV, it had the right signs, and missed their small coefficients by up to 7 μV/K. Our only test on a doped crystal whose bands overlap by over 0.1 eV in r²SCAN was Cu₃SbSe₄, which is really a semiconductor, and there it missed measured coefficients by up to 340 μV/K. Our checks add no k-points between the lines that a note describes, so a value can occasionally be off by several times what they show, above all where many bands cross near an edge, as in a supercell."}, "notes": ["Each mass is that of one parabolic band with as many electrons and the same conductivity or Seebeck coefficient. Those are of the electrons alone, and count the undoped crystal's own among them.", "While one sign of carrier conducts, the coefficient depends on how the relaxation time changes with energy, and not on its length. The second set of values has scattering in proportion to the density of states, which in doped crystals missed measurements by more, nearly always falling short, and sometimes had the wrong sign. Among undoped semimetals it had the measured sign in CoSi, NbP, NbAs, TaAs and ScAs, but on r²SCAN's bands not in Fe₂VAl.", "Doping only moves the Fermi level in the static crystal's bands, which is crude at 10²¹ per cm³. Phonon drag and polarons are left out, and whether the crystal can be so doped or so heated isn't calculated."], "caution": "Some of these results are doubtful; see the notes after them.", "values": {"net_doping_per_cm3": [1e+18, 1e+19, 1e+20, 1e+21], "seebeck_coefficient_microvolt_per_K": {"300 K": [-6, -6, -5, -1], "600 K": [-13, -13, -12, -3], "900 K": [-16, -16, -15, -8]}, "seebeck_coefficient_with_scattering_by_density_of_states_microvolt_per_K": {"300 K": [-19, -19, -18, 4], "600 K": [-5, -5, -6, 5], "900 K": [8, 8, 7, 10]}, "seebeck_coefficient_by_axis_microvolt_per_K": {"best conducting": {"300 K": [-6, -6, -5, 1], "600 K": [-11, -11, -10, 0], "900 K": [-13, -13, -12, -3]}, "second": {"300 K": [-10, -10, -8, -11], "600 K": [-26, -26, -24, -19], "900 K": [-34, -34, -33, -26]}, "third": {"300 K": [-2, -3, -6, -44], "600 K": [-42, -43, -46, -69], "900 K": [-73, -73, -76, -91]}}, "conductivity_over_relaxation_time_1e18_per_ohm_m_s": {"300 K": [85, 85, 86, 89], "600 K": [83, 83, 83, 88], "900 K": [81, 81, 82, 87]}, "conductivity_over_relaxation_time_by_axis_1e18_per_ohm_m_s": {"best conducting": {"300 K": [220, 220, 220, 230], "600 K": [220, 220, 220, 220], "900 K": [210, 210, 210, 220]}, "second": {"300 K": [30, 30, 31, 35], "600 K": [29, 29, 30, 35], "900 K": [29, 29, 30, 35]}, "third": {"300 K": [2.2, 2.2, 2.2, 3.7], "600 K": [2.4, 2.4, 2.5, 4.0], "900 K": [2.7, 2.7, 2.8, 4.4]}}, "undoped_seebeck_coefficient_microvolt_per_K": {"300 K": -6, "600 K": -13, "900 K": -16}, "undoped_seebeck_coefficient_with_scattering_by_density_of_states_microvolt_per_K": {"300 K": -19, "600 K": -5, "900 K": 8}, "undoped_seebeck_coefficient_by_axis_microvolt_per_K": {"best conducting": {"300 K": -6, "600 K": -11, "900 K": -13}, "second": {"300 K": -10, "600 K": -26, "900 K": -34}, "third": {"300 K": -2, "600 K": -42, "900 K": -73}}, "undoped_conductivity_over_relaxation_time_1e18_per_ohm_m_s": {"300 K": 85, "600 K": 83, "900 K": 81}, "undoped_conductivity_over_relaxation_time_by_axis_1e18_per_ohm_m_s": {"best conducting": {"300 K": 220, "600 K": 220, "900 K": 210}, "second": {"300 K": 30, "600 K": 29, "900 K": 29}, "third": {"300 K": 2.2, "600 K": 2.4, "900 K": 2.7}}, "undoped_carriers_of_each_sign_per_cm3": {"300 K": 7.5e+20, "600 K": 7.6e+20, "900 K": 8e+20}, "fermi_level_above_the_conduction_band_bottom_eV": {"300 K": [0.14, 0.14, 0.15, 0.28], "600 K": [0.14, 0.15, 0.16, 0.28], "900 K": [0.14, 0.14, 0.15, 0.27]}, "conductivity_mass_in_electron_masses": {"300 K": [0.55, 0.55, 0.56, 0.67], "600 K": [0.58, 0.58, 0.59, 0.7], "900 K": [0.63, 0.63, 0.64, 0.74]}, "seebeck_mass_in_electron_masses": {"300 K": [0.99, 0.98, 0.92, 0.67], "600 K": [1.0, 1.0, 0.96, 0.72], "900 K": [0.96, 0.96, 0.94, 0.78]}, "highest_power_factor_over_relaxation_time_1e10_W_per_m_K2_s": {"300 K": 0.34, "600 K": 1.4, "900 K": 2.2}, "doping_at_that_power_factor_per_cm3": {"300 K": 1e+17, "600 K": 1e+17, "900 K": 1e+17}, "seebeck_coefficient_at_that_power_factor_microvolt_per_K": {"300 K": -6, "600 K": -13, "900 K": -16}, "overlap_of_these_bands_eV": 0.53}, "structure": {"cell": {"a": 12.221, "b": 3.307, "c": 9.982, "beta": 115}, "sites": [["Pd", "2a", 0, 0, 0], ["Nb", "4i", 0.3183, 0, 0.707], ["Se", "4i", 0.0026, 0, 0.2473], ["S", "4i", 0.2097, 0, 0.1251], ["S", "4i", 0.3334, 0, 0.4544]], "relaxed_in": "r²SCAN+rVV10", "starting_structure": "a calculated one from the Open Quantum Materials Database"}, "ground_state": {"method": "r²SCAN+rVV10", "program": "dft", "energy_above_hull_meV_per_atom": 0, "magnetic_order": "none"}, "notes_on_the_results": {"notes": ["The undoped crystal's own electrons and holes change the coefficient by 10 μV/K or more up to 10²¹ per cm³ at 300 K, up to 10²¹ at 600 K and up to 10²¹ at 900 K, and the second set's often at heavier doping and lower temperature too. Those values hang on the overlap, and on giving electrons and holes the same relaxation time. r²SCAN can close a real gap.", "The bands have an overlap of 0.53 eV, against an overlap of 0.55 eV without spin–orbit coupling. A narrow gap or an overlap can change much with the method, and these results with it.", "Within 0.3 eV of their bottom, the conduction bands have minima at a point near k = (0.06, 0.47, 0.46) (2 valleys) and at a point near k = (0.62, 0, −0.32) (2 valleys, 0.17 eV higher). Here k is in the reciprocal axes of the conventional cell. Valleys with a barrier of under 15 meV between them count as one. Where two bands cross, the interpolation can make the crossing look like a valley.", "The sums count the calculated bands' states within 1.2 eV of the band edges, with BoltzTraP2's limit on the Fermi function's argument (fd._FD_XMAX) set to 60. For the second set, our script finds the mean squared velocity at each energy in bins of 0.005 meV, on up to eight randomly shifted k-meshes.", "BoltzTraP2 interpolated the bands from 1,489 k-points that symmetry leaves distinct, and misses further points near the edges by about 1 meV. The crystal's lattice planes lie up to 9.0 Å apart, so each k-point near a band edge was put on a line of 12 across the zone, at right angles to those planes. As a check, the sums were repeated with lines of half as many, and with a Fourier series that is smoother from one line to the next, and on a coarser mesh of the interpolated bands, each time with other random shifts. That changes the given tables of Seebeck coefficients and conductivities by 1% or less, with a coefficient's size taken as at least 86 μV/K and at most 500.", "If the real crystal has a gap, even HSE06 may leave it too narrow or closed, since the structure was relaxed without one, which can move the bonds that set it.", "The undoped values hang on the overlap, and the coefficient above all on the assumption that electrons and holes have the same relaxation time. At 900 K the two sets disagree even in its sign, so the bands alone don't settle it.", "The values without an axis are for grains of all orientations side by side. In so low a symmetry the axes are the conductivity's principal ones, which are found anew at each doping and temperature. It can conduct under 5% as well along the third as it does at best, so the coefficient there is of little use, and a few carriers of the other sign can set it.", "The highest power factor is sought among the dopings of 10¹⁷ to 10²¹ per cm³ that give the coefficient the carriers' own sign, and leave the Fermi level within 0.5 eV of the overlap. At 300, 600 and 900 K it is still rising at one of those limits. At 300, 600 and 900 K its coefficient is under 100 μV/K in size, so the carriers' own conduction of heat would leave a poor thermoelectric."]}, "run_times": {"this_property": ["r²SCAN single point (9 atoms, 54 k-points): 27 s on 4 vCPUs (Intel Xeon).", "r²SCAN single point (9 atoms, 480 k-points): 18 s on 16 vCPUs (Intel Xeon).", "r²SCAN single point with band energies, 3 runs (9 atoms, 288 k-points): from 7 s (bands at 73 k-points) to 22 s (bands at 1,216 k-points) on 16 vCPUs, summing to 39 s.", "r²SCAN single point with band energies (9 atoms, 288 k-points, bands at 25 k-points): 29 s on 4 vCPUs (Intel Xeon).", "r²SCAN+SOC single point with band energies, 3 runs (9 atoms, 400 k-points): from 31 s (bands at 64 k-points) to 94 s (bands at 259 k-points) on 16 vCPUs (Intel Xeon), summing to 3.1 min.", "r²SCAN+SOC single point with band energies, 4 runs (9 atoms, 400 k-points, bands at 228 k-points): 66 s to 2.2 min each on 16 vCPUs (Intel Xeon), summing to 7.1 min.", "BoltzTraP2, band interpolation and Boltzmann transport, 4 runs (9 atoms, 7 bands): from 15 s (1,102 irreducible k-points) to 32 s (1,489 irreducible k-points) on 4 vCPUs (AMD EPYC), summing to 83 s.", "BoltzTraP2, band interpolation and search for valleys (9 atoms, 7 bands, 583 irreducible k-points): 5 s on 4 vCPUs (AMD EPYC).", "Together these used 3.1 vCPU-hours."]}}